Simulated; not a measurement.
{"formula": "Sr4SiAs4", "space_group": "P4_2/nmc", "property": "effective masses", "method": {"name": "r²SCAN+rVV10 without spin–orbit coupling or phonons, as the bare bands' conductivity masses, averaged over each edge's carriers at 300 K", "program": "The DFT code and BoltzTraP2 26.3.1", "known_error": "In our tests against HSE06 with spin–orbit coupling, r²SCAN's mean masses were 8% off for the electrons of 12 semiconductors and 13% off for the holes of nine, which were mostly too light."}, "notes": ["A carrier's mass is the harmonic mean over directions.", "The distance to the next band is the least at one k-point, among the states within 0.1 eV of the edge.", "Spin–orbit coupling splits a degenerate valence top, and can make the holes' density-of-states mass lighter.", "Coordinates of k are in the reciprocal axes of the conventional cell."], "caution": "The crystal's structure or ground state is in some doubt; see the notes after the results.", "values": {"electron_mass_mₑ": 0.65, "electron_masses_by_direction_mₑ": {"in the ab plane": 0.48, "along c": 2.4}, "electron_density_of_states_mass_mₑ": 1.1, "effective_density_of_conduction_states_at_300_K_per_cm3": 2.9e+19, "conduction_bottom_at": "near k = (0, 0, 0.07)", "distance_to_the_next_conduction_band_eV": 0.35, "hole_mass_mₑ": 1.1, "hole_masses_by_direction_mₑ": {"in the ab plane": 0.8, "along c": 3.5}, "hole_density_of_states_mass_mₑ": 2.5, "effective_density_of_valence_states_at_300_K_per_cm3": 9.6e+19, "valence_top_at": "near k = (0, 0, 0.07)", "distance_to_the_next_valence_band_eV": 0.0}, "structure": {"origin_choice": 2, "cell": {"a": 8.884, "c": 6.505}, "sites": [["Sr", "8g", 0.25, 0.0184, 0.5661], ["Si", "2a", 0.75, 0.25, 0.75], ["As", "8g", 0.25, 0.5248, 0.0487]], "relaxed_in": "r²SCAN+rVV10", "starting_structure": "a calculated one from the Alexandria database"}, "ground_state": {"method": "r²SCAN+rVV10", "program": "dft", "energy_above_hull_meV_per_atom": 31, "magnetic_order": "none"}, "notes_on_the_results": {"notes": ["Two bands meet at the valence top, to within 5 meV.", "The remaining notes are on the crystal's structure and ground state.", "The crystal lies 31 meV per atom above another structure of this formula, one from the Materials Project in space group P-43n.", "At its size, the gap in r²SCAN+rVV10 is typically 20 to 40% too narrow, by our tests, and can be under half the real one."]}, "run_times": {"this_property": ["r²SCAN+rVV10 single point with band energies, 6 runs (18 atoms, 54 k-points): from 9 s (bands at 10 k-points) to 44 s (bands at 320 k-points) on 16 vCPUs (AMD EPYC), summing to 2.6 min.", "r²SCAN+rVV10 single point with band energies (18 atoms, 54 k-points, bands at 2 k-points): 18 s on 4 vCPUs (AMD EPYC).", "BoltzTraP2, band interpolation and Boltzmann transport (18 atoms, 7 bands, 371 irreducible k-points): 10 s on 4 vCPUs (AMD EPYC).", "Together these used 44 vCPU-minutes."]}}